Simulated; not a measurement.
{"material": "amorphous Si₀.₈Al₀.₂O₁.₉ on monolayer WSe₂", "family": "amorphous insulators on monolayer channels", "design": {"channel": "WSe2", "host": "Si", "guest": "Al", "share": 0.2, "nitrogen": 0}, "what": "one cell of amorphous Si₀.₈Al₀.₂O₁.₉", "formula": "Al8O76Si32", "method": "Quenched from the melt with the learned potential PET-MAD, which also gave the vibrations, and relaxed with its cell in r²SCAN (our DFT code). The gap with vibrations is from one snapshot, so its difference from the gap at rest is noisy. A gap is at Γ. It passes over one filled level for every 20 anions, and up to as many empty ones that are spread over fewer than ten atoms. The optical permittivity is from r²SCAN in VASP.", "check_against_measurements": {"summary": "This method failed its check, against 20 barriers for holes by photoemission on MoS₂ and WS₂ of one or more layers. A change of insulator was 1.31 eV off (root mean square), where 0.5 was allowed and predicting no change gives 1.28. The values were 1.0 eV off, and the worst, one each of TiO₂ and ZnO, 2.5 eV. Three changes of channel on silica were 0.95 eV off, against 0.57. Six conduction edges by internal photoemission were from 0.4 eV too low to 1.4 eV too high. These figures are from before hydrogen was tethered to the anions in the melt. The channel's gap, which the barrier for electrons subtracts, is unchecked, as are the density, the permittivity and the bonds.", "properties": {}}, "caveats": ["By our own rule, a cell is partly crystallised if its cations' strongest Bragg peak is over half a perfect crystal's. Glassy ones have 0.15 to 0.4 of it, and some lie between.", "The hybrid's gaps of these glasses can miss those of real films by about 2 eV either way. Silica's is 9.9 eV against a measured 8.9 (Afanas'ev and Stesmans, 2000)."], "quench_ps": 13.8, "partly_crystallised": false, "density_g_cm3": 2.244, "optical_permittivity_zz": 2.137, "gap_ev": {"r2scan": 5.449, "hse06": 6.557, "dielectric_dependent_pbe0": 9.586, "dielectric_dependent_pbe0_with_vibrations": 9.342}, "cations": {"Al": {"anions_around": 4.25, "median_bond_angstrom": 1.751}, "Si": {"anions_around": 4.0, "median_bond_angstrom": 1.622}}, "largest_force_left_ev_angstrom": 0.063, "structure_from_learned_potential": {"lattice_angstrom": [[11.962, 0.0, 0.0], [0.0, 11.962, 0.0], [0.0, 0.0, 11.962]], "sites_fractional": [["O", 0.5802, 0.7645, 0.9251], ["Si", 0.0446, 0.0584, 0.4905], ["O", 0.3798, 0.9844, 0.5622], ["Si", 0.9382, 0.0769, 0.055], ["Si", 0.0882, 0.907, 0.2886], ["O", 0.0269, 0.5976, 0.3481], ["O", 0.8118, 0.2585, 0.7972], ["Si", 0.3779, 0.2667, 0.146], ["Al", 0.2424, 0.8282, 0.7641], ["O", 0.6402, 0.1507, 0.8913], ["O", 0.8135, 0.6125, 0.874], ["O", 0.7437, 0.039, 0.3623], ["O", 0.2187, 0.634, 0.4527], ["O", 0.5087, 0.7897, 0.1264], ["Si", 0.768, 0.1502, 0.8614], ["O", 0.8635, 0.496, 0.0307], ["O", 0.5216, 0.9722, 0.9948], ["Si", 0.5521, 0.3149, 0.3409], ["O", 0.8758, 0.8191, 0.8132], ["O", 0.2502, 0.9683, 0.7943], ["O", 0.2886, 0.1673, 0.1806], ["Si", 0.2852, 0.2664, 0.6188], ["O", 0.6313, 0.8336, 0.3912], ["Si", 0.3608, 0.6299, 0.8864], ["O", 0.0116, 0.4117, 0.4626], ["O", 0.9484, 0.9403, 0.0027], ["Si", 0.7721, 0.3826, 0.3626], ["Al", 0.8745, 0.9868, 0.2794], ["O", 0.1138, 0.3405, 0.0124], ["Si", 0.5972, 0.489, 0.5023], ["O", 0.0876, 0.3962, 0.2552], ["Al", 0.7893, 0.6229, 0.0379], ["Si", 0.0991, 0.6863, 0.4177], ["O", 0.1521, 0.6024, 0.659], ["O", 0.1733, 0.3338, 0.5836], ["Si", 0.6059, 0.8946, 0.9092], ["O", 0.2361, 0.6048, 0.928], ["O", 0.3654, 0.5617, 0.5916], ["O", 0.595, 0.6201, 0.4605], ["O", 0.0003, 0.9849, 0.3706], ["Si", 0.2875, 0.0959, 0.8132], ["O", 0.5957, 0.2027, 0.4094], ["Si", 0.7206, 0.1597, 0.4388], ["O", 0.9345, 0.43, 0.8145], ["Si", 0.307, 0.0651, 0.4841], ["O", 0.4189, 0.1069, 0.8337], ["Si", 0.126, 0.6282, 0.001], ["Si", 0.9787, 0.817, 0.072], ["O", 0.0395, 0.735, 0.5301], ["O", 0.29, 0.7705, 0.6201], ["O", 0.58, 0.9732, 0.2203], ["O", 0.4578, 0.2814, 0.256], ["Si", 0.5461, 0.6936, 0.0358], ["Si", 0.2978, 0.0452, 0.2307], ["O", 0.1748, 0.9888, 0.2333], ["O", 0.8722, 0.4489, 0.3041], ["O", 0.0428, 0.1909, 0.4681], ["O", 0.8443, 0.123, 0.9711], ["O", 0.8162, 0.0423, 0.7828], ["Si", 0.0524, 0.6985, 0.6627], ["O", 0.5453, 0.8008, 0.5899], ["O", 0.2508, 0.1692, 0.7041], ["O", 0.7435, 0.9045, 0.6062], ["O", 0.3495, 0.7521, 0.8305], ["O", 0.5572, 0.4806, 0.6327], ["O", 0.7088, 0.718, 0.7122], ["O", 0.8742, 0.7372, 0.0657], ["O", 0.1325, 0.7971, 0.3453], ["O", 0.2257, 0.1621, 0.9156], ["Si", 0.9383, 0.3025, 0.774], ["Si", 0.0057, 0.4618, 0.3355], ["Si", 0.428, 0.4791, 0.6789], ["O", 0.4408, 0.621, 0.9969], ["O", 0.3056, 0.3766, 0.1294], ["O", 0.5972, 0.9103, 0.7743], ["O", 0.3722, 0.9646, 0.152], ["O", 0.4099, 0.5328, 0.8015], ["O", 0.5121, 0.4104, 0.4303], ["Al", 0.8205, 0.0247, 0.6306], ["Si", 0.6525, 0.8361, 0.6734], ["Si", 0.5525, 0.7459, 0.4555], ["Si", 0.6744, 0.9253, 0.3039], ["O", 0.6527, 0.6266, 0.0786], ["O", 0.0952, 0.7619, 0.0325], ["O", 0.0291, 0.2301, 0.8416], ["O", 0.4575, 0.217, 0.0487], ["O", 0.9629, 0.2954, 0.6424], ["O", 0.7235, 0.4445, 0.4766], ["O", 0.6636, 0.3681, 0.2811], ["O", 0.929, 0.6497, 0.6933], ["O", 0.3267, 0.1966, 0.5087], ["O", 0.7843, 0.8785, 0.2464], ["O", 0.9933, 0.8745, 0.1971], ["Si", 0.9182, 0.5195, 0.9107], ["Al", 0.5055, 0.1347, 0.9424], ["Al", 0.847, 0.9352, 0.8872], ["Si", 0.8311, 0.7022, 0.7698], ["O", 0.3456, 0.0426, 0.3563], ["O", 0.4244, 0.7712, 0.4294], ["O", 0.7244, 0.9248, 0.9593], ["O", 0.9584, 0.0192, 0.5827], ["O", 0.0276, 0.5952, 0.9139], ["O", 0.1328, 0.5569, 0.1113], ["O", 0.7446, 0.129, 0.565], ["Si", 0.1112, 0.2231, 0.9518], ["Al", 0.1636, 0.4144, 0.1299], ["O", 0.1749, 0.0223, 0.4948], ["O", 0.0567, 0.1301, 0.0363], ["Al", 0.3968, 0.8446, 0.5526], ["Si", 0.2575, 0.6379, 0.5812], ["Si", 0.0482, 0.3085, 0.5386], ["Si", 0.4954, 0.9232, 0.1261], ["O", 0.8088, 0.2537, 0.3949], ["O", 0.3764, 0.354, 0.6679], ["O", 0.1019, 0.7921, 0.7444], ["O", 0.898, 0.0844, 0.1798]]}, "structure_after_r2scan": {"lattice_angstrom": [[12.078, 0.141, 0.041], [0.141, 11.845, -0.303], [0.041, -0.303, 12.066]], "sites_fractional": [["O", 0.5849, 0.7632, 0.92], ["Si", 0.0411, 0.0575, 0.4897], ["O", 0.3733, 0.9808, 0.5633], ["Si", 0.9316, 0.0831, 0.0568], ["Si", 0.0856, 0.9074, 0.286], ["O", 0.0199, 0.5958, 0.3575], ["O", 0.8112, 0.2618, 0.8032], ["Si", 0.3741, 0.2635, 0.1562], ["Al", 0.2416, 0.8275, 0.7642], ["O", 0.6376, 0.157, 0.894], ["O", 0.8219, 0.6185, 0.871], ["O", 0.7426, 0.035, 0.3641], ["O", 0.2177, 0.6387, 0.446], ["O", 0.511, 0.7927, 0.1201], ["Si", 0.7642, 0.1544, 0.8617], ["O", 0.8686, 0.5041, 0.0261], ["O", 0.5273, 0.9748, 0.9967], ["Si", 0.5558, 0.3127, 0.3414], ["O", 0.8798, 0.8231, 0.8091], ["O", 0.2501, 0.9703, 0.7858], ["O", 0.2862, 0.1675, 0.1953], ["Si", 0.2827, 0.266, 0.6232], ["O", 0.6283, 0.8341, 0.3863], ["Si", 0.3605, 0.6322, 0.8839], ["O", 0.0162, 0.4108, 0.468], ["O", 0.9505, 0.9449, 0.0004], ["Si", 0.7748, 0.3731, 0.3668], ["Al", 0.8727, 0.9823, 0.2719], ["O", 0.1138, 0.3469, 0.0117], ["Si", 0.6008, 0.4922, 0.5017], ["O", 0.0883, 0.3986, 0.2558], ["Al", 0.7919, 0.6312, 0.032], ["Si", 0.0954, 0.689, 0.4181], ["O", 0.1535, 0.6002, 0.6476], ["O", 0.1691, 0.3344, 0.5967], ["Si", 0.6113, 0.8934, 0.9087], ["O", 0.2413, 0.6033, 0.9315], ["O", 0.363, 0.5535, 0.5788], ["O", 0.6052, 0.6218, 0.4598], ["O", 0.9968, 0.9893, 0.3672], ["Si", 0.2872, 0.0969, 0.8161], ["O", 0.5962, 0.2036, 0.4125], ["Si", 0.7189, 0.1571, 0.4431], ["O", 0.9386, 0.4307, 0.8121], ["Si", 0.2994, 0.056, 0.4849], ["O", 0.4166, 0.1028, 0.8412], ["Si", 0.1307, 0.6288, 0.0032], ["Si", 0.9795, 0.8229, 0.0663], ["O", 0.0414, 0.7427, 0.5336], ["O", 0.2935, 0.7657, 0.6222], ["O", 0.5803, 0.9752, 0.2217], ["O", 0.4592, 0.28, 0.2602], ["Si", 0.5497, 0.6942, 0.0274], ["Si", 0.2954, 0.0418, 0.2342], ["O", 0.1753, 0.9822, 0.2318], ["O", 0.8746, 0.4373, 0.3123], ["O", 0.047, 0.1901, 0.4697], ["O", 0.8399, 0.12, 0.9681], ["O", 0.8119, 0.0437, 0.7802], ["Si", 0.0546, 0.6988, 0.6609], ["O", 0.5498, 0.8038, 0.5895], ["O", 0.2569, 0.1777, 0.7149], ["O", 0.7452, 0.9016, 0.6049], ["O", 0.3446, 0.7555, 0.836], ["O", 0.5567, 0.486, 0.6291], ["O", 0.7153, 0.7176, 0.7094], ["O", 0.8764, 0.745, 0.0586], ["O", 0.1203, 0.7945, 0.3406], ["O", 0.217, 0.1554, 0.921], ["Si", 0.937, 0.2998, 0.7752], ["Si", 0.0051, 0.4579, 0.3431], ["Si", 0.4271, 0.479, 0.6688], ["O", 0.4463, 0.6217, 0.9871], ["O", 0.3023, 0.3747, 0.1385], ["O", 0.6004, 0.9107, 0.7765], ["O", 0.3738, 0.9671, 0.1487], ["O", 0.4056, 0.5367, 0.7906], ["O", 0.5161, 0.417, 0.4266], ["Al", 0.8176, 0.0247, 0.6287], ["Si", 0.6571, 0.8358, 0.6726], ["Si", 0.557, 0.7474, 0.4538], ["Si", 0.6736, 0.9234, 0.3024], ["O", 0.6562, 0.6283, 0.0699], ["O", 0.0979, 0.7659, 0.0328], ["O", 0.025, 0.2269, 0.8436], ["O", 0.4514, 0.2097, 0.0567], ["O", 0.9604, 0.2909, 0.6438], ["O", 0.7253, 0.4405, 0.4801], ["O", 0.6695, 0.3567, 0.2835], ["O", 0.9349, 0.6465, 0.6896], ["O", 0.3145, 0.1895, 0.5112], ["O", 0.7821, 0.8733, 0.2414], ["O", 0.9897, 0.8817, 0.1938], ["Si", 0.925, 0.5243, 0.9089], ["Al", 0.5053, 0.1322, 0.9462], ["Al", 0.8483, 0.9426, 0.8856], ["Si", 0.8367, 0.7034, 0.7667], ["O", 0.3409, 0.0308, 0.358], ["O", 0.4281, 0.7655, 0.433], ["O", 0.7283, 0.9244, 0.9571], ["O", 0.9545, 0.0228, 0.5802], ["O", 0.0354, 0.5943, 0.9145], ["O", 0.1362, 0.5628, 0.1132], ["O", 0.7386, 0.1285, 0.5681], ["Si", 0.1047, 0.2249, 0.9542], ["Al", 0.1629, 0.4185, 0.1329], ["O", 0.1692, 0.0132, 0.4936], ["O", 0.0444, 0.1442, 0.0425], ["Al", 0.3981, 0.8401, 0.558], ["Si", 0.2579, 0.6353, 0.5726], ["Si", 0.0485, 0.3089, 0.5444], ["Si", 0.4983, 0.9275, 0.1247], ["O", 0.81, 0.2449, 0.4008], ["O", 0.3799, 0.3522, 0.6589], ["O", 0.1037, 0.7902, 0.7481], ["O", 0.8852, 0.0851, 0.1789]]}, "run_times": ["r²SCAN and HSE06 on the channel in our DFT code, 2 runs (3 to 12 atoms): 24 to 45 s each on 16 vCPUs (AMD EPYC, Intel Xeon).", "melt, quench and vibrations of the glass with PET-MAD, 6 runs (116 atoms): 2,184 to 2,346 s each on 4 vCPUs (AMD EPYC).", "r²SCAN relaxation of the glass in our DFT code, 6 runs (116 atoms): 107 to 225 s each on 16 vCPUs (AMD EPYC, Intel Xeon).", "levels of the glass in our DFT code, once with HSE06 and twice with dielectric-dependent PBE0, 6 runs (116 atoms): 189 to 423 s each on 16 vCPUs (AMD EPYC).", "melt and quench of the film with PET-MAD, 16 runs (157 atoms): 2,177 to 3,056 s each on 4 vCPUs (AMD EPYC).", "relaxation of the sheet on the film with PET-MAD and D3, 16 runs (193 atoms): 423 to 910 s each on 4 vCPUs (AMD EPYC).", "r²SCAN+rVV10 relaxation of the stack in our DFT code, 16 runs (193 atoms): 66 to 148 s each on 16 vCPUs (AMD EPYC, Intel Xeon)."]}